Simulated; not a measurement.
{"formula": "La2PtCuAs2O2", "space_group": "P-4m2", "property": "plasma frequency and Fermi velocity", "method": {"name": "r²SCAN", "program": "The DFT code and BoltzTraP2 26.3.1", "known_error": "In our tests on 28 metals, its plasma frequencies missed the measured ones by 13% in the median and were mostly too high, most of all in the magnets Fe and FeSn, at 1.7 and 2.6 times the measured."}, "notes": ["BoltzTraP2 interpolated the bands from 354 irreducible k-points. The sums over the Fermi surface are at 300 K, without spin–orbit coupling. The plasma frequency is Drude's, unscreened. All electrons are taken to have one mean free path λ, which isn't calculated. Correlations that make electrons heavier are left out.", "The remaining notes are on the crystal's structure and ground state.", "r²SCAN binds monovalent Cu in oxides too weakly against divalent Cu and the metal, by about 0.1 eV for each Cu atom in our test against measurement. So it makes Cu₂O unstable against CuO and Cu, though the real one is stable."], "values": {"plasma_frequency_eV": 3.66, "rms_fermi_velocity_1e5_m_per_s": 5.28, "resistivity_times_mean_free_path_1e-16_ohm_m2": 20.0, "lowest_plasma_frequency_eV": 0.55, "highest_plasma_frequency_eV": 4.46, "resistivity_times_mean_free_path_along_best_axis_1e-16_ohm_m2": 13.5, "resistivity_times_mean_free_path_along_worst_axis_1e-16_ohm_m2": 649}, "structure": {"cell": {"a": 4.185, "c": 8.396}, "sites": [["La", "2g", 0, 0.5, 0.36], ["Pt", "1a", 0, 0, 0], ["Cu", "1b", 0.5, 0.5, 0], ["As", "2g", 0, 0.5, 0.8449], ["O", "1c", 0.5, 0.5, 0.5], ["O", "1d", 0, 0, 0.5]], "relaxed_in": "r²SCAN", "starting_structure": "a calculated one from the Open Quantum Materials Database"}, "ground_state": {"method": "r²SCAN", "program": "dft", "energy_above_hull_meV_per_atom": 25, "magnetic_order": "none"}, "notes_on_the_results": {"notes": ["The plasma frequency is 4.46 eV in the ab plane and 0.55 along c, with a root mean square of 3.66. On their own k-mesh, these sums have 0.34 states per eV and atom at the Fermi level.", "The resistivity times λ is 13.5 × 10⁻¹⁶ Ω m² in the ab plane and 649 along c, with a harmonic mean of 20.0."]}, "run_times": {"this_property": ["r²SCAN single point with band energies, 2 runs (8 atoms, 294 k-points): 18 s (bands at 60 k-points) and 23 s (bands at 147 k-points) on 4 vCPUs (AMD EPYC).", "r²SCAN single point with band energies, 3 runs (8 atoms, 294 k-points): from 12 s (bands at 354 k-points) to 19 s (bands at 320 k-points) on 16 vCPUs (AMD EPYC), summing to 49 s.", "BoltzTraP2, band interpolation and Boltzmann transport, 3 runs (8 atoms, 4 bands): from 3 s (60 irreducible k-points) to 4 s (354 irreducible k-points) on 4 vCPUs (AMD EPYC), summing to 11 s.", "Together these used 17 vCPU-minutes."]}}